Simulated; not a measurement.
{"formula": "La4AuSe2S", "space_group": "P2/m", "property": "orbital make-up of the electronic states", "method": {"name": "r²SCAN+rVV10, with Löwdin's projections of the states", "program": "our DFT code", "known_error": "In our tests on 61 crystals, our DFT code and VASP agreed within 0.05 eV on a centre and 1 point on a share nine times in ten, but another choice of orbitals often changes a share by 10 to 60% of itself, and typically moves a centre by 0.1 eV, or by 0.3 for an early metal's d and 0.7 for a metal's p."}, "notes": ["Our DFT code projects the states on free atoms' orbitals, made orthogonal by Löwdin's method, and our own script averages over energy, so counts and shares are approximate.", "A shell's centre is the mean energy of the middle 80% of its filled states, over all its element's atoms, and its marks are the means around their 10% and 90% points. Its count includes its share of the bonds, so a formally empty shell has one too.", "Energies are from the Fermi level, and states are counted down to −12 eV, or −17 for La 5d, Se 4p and S 3p. A shell may have gaps between its marks, so its centre is a mean and needn't be a level. Weight in a distant band can pull a mark far out, and the centre too.", "Densities of states are of both spins, and are converged to about 5%, except beside narrow peaks and in dips. Those at the Fermi level are averaged over about 0.1 eV, so beside a steep edge they take in its tail.", "The rest of the states lies in shells that aren't named, such as most elements' outer s, or in no orbital, as between the atoms. Most metals' empty p shells aren't projected on, so their neighbours' counts and shares take in part of that weight.", "The d shell of La is wide enough to take in part of the neighbours' states, so its weight in the filled states and at the Fermi level can be too high.", "The f shell of La is empty in the free atom, so its count is mixed in from other states, and its weight in the filled states and at the Fermi level depends much on the projection.", "These states are calculated without spin–orbit coupling, which would split Au 5d and Se 4p."], "values": {"filled_shells": {"La 5d": {"electrons_per_atom": 2.2, "centre_eV": -2.73, "lower_mark_eV": null, "upper_mark_eV": -0.2}, "La 4f": {"electrons_per_atom": 0.2, "centre_eV": -2.66, "lower_mark_eV": -4.9, "upper_mark_eV": -0.1}, "Au 5d": {"electrons_per_atom": 9.5, "centre_eV": -5.24, "lower_mark_eV": -5.5, "upper_mark_eV": -4.8}, "Se 4p": {"electrons_per_atom": 4.4, "centre_eV": -4.12, "lower_mark_eV": -5.1, "upper_mark_eV": -3.5}, "S 3p": {"electrons_per_atom": 4.5, "centre_eV": -4.35, "lower_mark_eV": -5.0, "upper_mark_eV": -3.6}}, "states_at_the_fermi_level_per_eV_per_atom": 0.79, "mean_states_per_eV_per_atom_in_ranges_from_the_fermi_level": {"−1.5 to 0 eV": 0.42, "−0.3 to 0 eV": 0.7, "0 to 0.3 eV": 0.53, "0 to 1.5 eV": 0.87}, "shares_at_the_fermi_level_percent": {"La 5d": 69, "La 4f": 9, "Se 4p": 4, "Au 5d": 1, "S 3p": 1, "the rest": 15}, "states_at_the_fermi_level_per_eV_per_atom_of_its_element": {"La 5d": 1.1, "La 4f": 0.15, "Au 5d": 0.067, "Se 4p": 0.13, "S 3p": 0.054}}, "structure": {"cell": {"a": 7.467, "b": 4.234, "c": 7.504, "beta": 109.48}, "sites": [["La", "2m", 0.2604, 0, 0.756], ["La", "2n", 0.251, 0.5, 0.2447], ["Au", "1a", 0, 0, 0], ["Se", "1f", 0, 0.5, 0.5], ["Se", "1g", 0.5, 0, 0.5], ["S", "1e", 0.5, 0.5, 0]], "relaxed_in": "r²SCAN+rVV10", "starting_structure": "a calculated one from the Alexandria database"}, "ground_state": {"method": "r²SCAN+rVV10", "program": "our DFT code", "energy_above_hull_meV_per_atom": 46, "magnetic_order": "none"}, "notes_on_the_results": {"notes": ["Part of La 5d lies far down, among the s bands, which pull its lower mark down to −7.6 eV, so that isn't given as a value.", "Within 1.5 eV of the Fermi level the density of states, per eV and atom and averaged over about 0.1 eV, is highest (1.98) at the upper end of that range. Unaveraged, it is under 0.002, as in a gap or a very light band, from about −3.17 to −1.02 eV."]}, "run_times": {"this_property": ["Our DFT code, r²SCAN+rVV10 single point with density of states (8 atoms, 225 k-points, 1,600-point k-mesh for the density of states): 53 s on 16 vCPUs (AMD EPYC)."]}}